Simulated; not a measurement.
{"formula": "EuGaTeO6", "space_group": "P312", "property": "magnetic ordering temperature, exchange couplings and magnons", "method": {"name": "r²SCAN+U (U = 5.4 eV on Eu) linear response, with a classical Monte Carlo", "program": "The DFT code and UppASD 6.0.2", "known_error": "Our tests had too few crystals with such spins to give its error."}, "notes": ["These values belong to the calculated collinear order, which may well not be the real one, and another order would have others.", "The spins are turned slightly, with all the electrons free to relax, and the energy is mapped on E = −Σ J e·e over pairs of unit vectors, so a positive J favours parallel spins.", "The response is on a k-mesh of 192 points, with 102 empty bands and a smearing of 0.05 eV.", "The Curie–Weiss temperature is much rougher than an ordering temperature, and can have the wrong sign where couplings compete.", "With the same couplings, quantum spins S would have mean-field and Curie–Weiss temperatures (S + 1)/S times as large as these classical ones.", "The model leaves out the spins' dipolar energy, which matters where they order at a few kelvin.", "With a U the couplings and magnons may still be too strong. Classical spins order too low, which can hide that in the temperature.", "The values leave out spin–orbit coupling.", "The remaining notes are on the crystal's structure and ground state.", "r²SCAN puts Eu's filled 4f levels too high, which narrows the gap of a compound of divalent Eu or closes it, and its volume can be 5% too small. It also binds trivalent Eu too weakly, by about 0.6 eV for each Eu atom beyond its usual error, in our test against measurement.", "Beside the open 4f shell of trivalent Ce, Eu or Yb, the gap in r²SCAN usually opens at the 4f levels, and was 4 to 8 times too narrow in our tests on five oxides.", "r²SCAN can choose the wrong magnetic order, or give one to a crystal that really has none."], "caution": "Some of these results are doubtful; see the notes after them.", "structure": {"cell": {"a": 5.122, "c": 5.02}, "sites": [["Eu", "1a", 0, 0, 0], ["Ga", "1d", "1/3", "2/3", 0.5], ["Te", "1f", "2/3", "1/3", 0.5], ["O", "6l", 0.3704, 0.0081, 0.7149]], "relaxed_in": "r²SCAN", "starting_structure": "a calculated one, made by putting other elements into a structure from the Materials Project or the Crystallography Open Database and relaxing it with the learned potential PET-OMat"}, "values": {"curie_temperature_K": null}, "ground_state": {"method": "r²SCAN", "program": "dft", "energy_above_hull_meV_per_atom": 0, "magnetic_order": "ferromagnetic"}, "notes_on_the_results": {"notes": ["None of the figures below is given as a value, since its Eu has the moment of the trivalent ion, whose real orbital moment cancels its spin, so that the real crystal may lack the model's spins on Eu.", "In this calculation it is an insulator. Its spins are Eu 6.00 μB, with what they induce around them.", "The chief couplings in meV, each with the first atom's number of such neighbours: Eu–Eu 0.00 (2 at 5.02 Å), +0.02 (6 at 5.12 Å), −0.01 (12 at 7.17 Å).", "All of one atom's couplings add up to: Eu 0.00 meV. The model fades them out between 7 and 14 Å, and each sum is of the faded ones, though the chief couplings are given whole. Pairs that the crystal's symmetry relates have different couplings in this order, which no Heisenberg model on a rigid lattice would give. One cause may be that the order strains the cell, so that the pairs' lengths differ from those listed by up to 0.04 Å. The couplings are therefore averaged, and then add up to: Eu 0.00 meV.", "Cooled in UppASD, the model ends in another collinear order, 0.12 meV per spin below this order. That gain is 98.7% of the cooled state's energy. In that state the Eu–Eu pairs at 5.02 Å that are parallel in this order have a mean cosine of −1.00, and the Eu–Eu pairs at 7.17 Å that are parallel in this order have a mean cosine of −1.00. That is for the averaged couplings. With those that were calculated, a small turn lowers this order's energy markedly, so a canted state or another order may lie lower.", "In a classical Monte Carlo (UppASD) the cooled state orders at 0.79 K, against 0.94 K in mean field. That state isn't the collinear order that was calculated. Couplings from small turns may not hold so far from the calculated order, so they suggest only that turning some spins would lower it. The Curie–Weiss temperature is +0.01 K for these classical spins.", "In our tests this response put near neighbours' couplings up to about 4 meV too far in favour of the order that it started from. With couplings as weak as these, that can decide whether the order is stable, and raise its temperature and its magnons' energies and speeds.", "The remaining notes are on the crystal's structure and ground state.", "Its Eu has a moment of about 6 μB, which marks it as trivalent, or nearly so. The real trivalent ion has no moment in its ground state, since its orbital moment, which is left out here, cancels its spin. r²SCAN also puts its one empty majority-spin 4f level at or just above the Fermi level, which closes any real gap or makes it far too narrow.", "A distortion to a lower symmetry strains the crystal by up to 0.7% and shifts atoms by up to 0.01 Å, which is averaged out in the structure that is given."]}, "run_times": {"this_property": ["r²SCAN+U single point (9 atoms, 128 k-points, spin-polarised, light settings): 31 s on 4 vCPUs (Intel Xeon).", "r²SCAN+U single point with exchange couplings (9 atoms, 192 k-points, spin-polarised): 4.2 min on 16 vCPUs (Intel Xeon).", "UppASD, classical Heisenberg Monte Carlo temperature scan with the model's ground state (1 spin and 47 couplings per cell, supercells of some thousands of spins): 21 s on 16 vCPUs (AMD EPYC).", "Together these used 74 vCPU-minutes."]}}